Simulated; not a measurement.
{"material": "amorphous Ga₀.₇Ta₀.₃O₁.₅₄N₀.₁₇ on SiGe", "family": "amorphous insulators on silicon, germanium and other cubic channels", "design": {"channel": "SiGe", "host": "Ga", "guest": "Ta", "share": 0.3, "nitrogen": 0.1}, "what": "one periodic stack of amorphous Ga₀.₇Ta₀.₃O₁.₅₄N₀.₁₇ and SiGe(001), with two interfaces", "formula": "Ga35Ta15Ge44N10O91Si44", "method": "A stack is periodic, with two abrupt interfaces on SiGe(001), and has no native oxide, interlayer, hydrogen or fixed charge. The insulator has just enough extra anions to take the electrons of the faces' cut bonds. The channel is an unstrained, ordered cell of eight atoms, and not a random alloy. The insulator was melted and quenched between the faces by the learned potential PET-MAD, with every mass set to 25 u, under restraints that keep the channel whole, its back bonds free of anions, the anions apart and the film unpolarised. Then r²SCAN relaxed it for up to about eight steps at one k-point, with the channel's inner planes held, and lined up the two sides by the potentials at their atoms. The insulator's edges are medians over 6 cells of the glass alone, which PET-MAD quenched and r²SCAN relaxed. They are from PBE0 with 1/ε∞ of exact exchange, in one snapshot of PET-MAD's zero-point and 300 K vibrations. The channel's edges are HSE06's at r²SCAN's lattice, with the valence edge raised as spin–orbit coupling raises r²SCAN's. The code is our DFT code, but for the channel's lattice and spin–orbit shift and the glass's ε∞, which are VASP's.", "check_against_measurements": {"summary": "This method failed its check, against internal photoemission from one group on 12 channels and photoemission from seven groups on silicon. Between channels, a change in the insulator's conduction edge over the channel's valence edge was 0.68 eV off (root mean square), where 0.5 was allowed and predicting no change gives 0.70. A change of insulator was 0.69 eV off for electrons, against 0.64, and 0.87 for holes, against 0.92. Without silica, both were about twice as far off as predicting no change. Against internal photoemission, the conduction edges of insulators other than silica lay 0.5 eV too low on silicon, on average, and 0.5 eV too high on germanium. Barriers for holes were 0.7 eV too high on average, and Al₂O₃'s and HfO₂'s on silicon 0.9 to 2.3 eV too high. Nine of the alloy channels weren't compared, SiGe among them. The channel's gap, which the barrier for electrons subtracts, is unchecked, as are the density, the permittivity and the bonds.", "properties": {}}, "caveats": ["The potential feels no long-range field, and it sets where the ions near the interface end up, and so the interface's dipole. Melting eight pairs again in r²SCAN moved their mean barriers by up to 0.7 eV, and the standard errors leave that out.", "A stack has a gap if r²SCAN gives it over 0.3 eV at its one k-point. The others are averaged in, and the mean is unsound if they are the majority.", "By our own rule, a cell is partly crystallised if its cations' strongest Bragg peak is over half a perfect crystal's. Glassy ones have 0.15 to 0.4 of it, and some lie between.", "The hybrid's gaps of these glasses can miss those of real films by about 2 eV either way. Silica's is 9.9 eV against a measured 8.9 (Afanas'ev and Stesmans, 2000)."], "this_stack": {"electron_barrier_ev": 0.537, "hole_barrier_ev": 3.56, "r2scan_gap_at_one_k_point_ev": 0.792}, "mean_of_all_stacks": {"electron_barrier_ev": 0.481, "hole_barrier_ev": 3.615, "percent_with_a_gap": 60.0}, "partly_crystallised": false, "strongest_bragg_peak_of_the_cations": 0.222, "mean_atom_of_the_channel_faces": {"bonds_to_insulator_anions": 2.062, "bonds_to_insulator_cations": 0.0, "bonds_along_the_face": 0.0, "share_with_under_four_bonds": 0.062}, "largest_force_left_ev_angstrom": 0.111, "quench_ps": 15.0, "structure_from_learned_potential": {"lattice_angstrom": [[11.106, 0.0, 0.0], [0.0, 11.106, 0.0], [0.0, 0.0, 32.506]], "sites_fractional": [["Si", 0.0084, 0.9971, 0.4346], ["Ge", 0.2296, 0.2231, 0.4164], ["Si", 0.0433, 0.5142, 0.4423], ["Ge", 0.248, 0.7308, 0.4253], ["Si", 0.5354, 0.033, 0.43], ["Ge", 0.7465, 0.2467, 0.4283], ["Si", 0.5043, 0.5169, 0.4246], ["Ge", 0.7803, 0.7604, 0.4285], ["Si", 0.1108, 0.3838, 0.3849], ["Ge", 0.3923, 0.1193, 0.3822], ["Si", 0.1251, 0.8779, 0.3877], ["Ge", 0.3797, 0.6232, 0.3792], ["Si", 0.6241, 0.3832, 0.3852], ["Ge", 0.8896, 0.1233, 0.3884], ["Si", 0.627, 0.8763, 0.3894], ["Ge", 0.8992, 0.6161, 0.3859], ["Si", 0.0009, 0.2507, 0.3424], ["Ge", 0.2495, 0.9982, 0.3426], ["Si", 0.007, 0.7537, 0.3425], ["Ge", 0.2445, 0.497, 0.3409], ["Si", 0.508, 0.2547, 0.3416], ["Ge", 0.7502, 0.0026, 0.3446], ["Si", 0.5072, 0.756, 0.3425], ["Ge", 0.7529, 0.5064, 0.3431], ["Si", 0.1223, 0.125, 0.299], ["Ge", 0.3778, 0.375, 0.299], ["Si", 0.1223, 0.625, 0.299], ["Ge", 0.3778, 0.875, 0.299], ["Si", 0.6223, 0.125, 0.299], ["Ge", 0.8778, 0.375, 0.299], ["Si", 0.6223, 0.625, 0.299], ["Ge", 0.8778, 0.875, 0.299], ["Si", 0.0027, 0.0, 0.2562], ["Ge", 0.2472, 0.25, 0.2562], ["Si", 0.0027, 0.5, 0.2562], ["Ge", 0.2472, 0.75, 0.2562], ["Si", 0.5027, 0.0, 0.2562], ["Ge", 0.7472, 0.25, 0.2562], ["Si", 0.5027, 0.5, 0.2562], ["Ge", 0.7472, 0.75, 0.2562], ["Si", 0.1223, 0.375, 0.2135], ["Ge", 0.3778, 0.125, 0.2135], ["Si", 0.1223, 0.875, 0.2135], ["Ge", 0.3778, 0.625, 0.2135], ["Si", 0.6223, 0.375, 0.2135], ["Ge", 0.8778, 0.125, 0.2135], ["Si", 0.6223, 0.875, 0.2135], ["Ge", 0.8778, 0.625, 0.2135], ["Si", 0.0027, 0.25, 0.1708], ["Ge", 0.2472, 0.0, 0.1708], ["Si", 0.0027, 0.75, 0.1708], ["Ge", 0.2472, 0.5, 0.1708], ["Si", 0.5027, 0.25, 0.1708], ["Ge", 0.7472, 0.0, 0.1708], ["Si", 0.5027, 0.75, 0.1708], ["Ge", 0.7472, 0.5, 0.1708], ["Si", 0.1223, 0.125, 0.1281], ["Ge", 0.3778, 0.375, 0.1281], ["Si", 0.1223, 0.625, 0.1281], ["Ge", 0.3778, 0.875, 0.1281], ["Si", 0.6223, 0.125, 0.1281], ["Ge", 0.8778, 0.375, 0.1281], ["Si", 0.6223, 0.625, 0.1281], ["Ge", 0.8778, 0.875, 0.1281], ["Si", 0.0077, 0.9986, 0.0834], ["Ge", 0.2507, 0.242, 0.0848], ["Si", 0.0033, 0.5032, 0.0867], ["Ge", 0.2519, 0.7426, 0.0844], ["Si", 0.5061, 0.9996, 0.0837], ["Ge", 0.7555, 0.2382, 0.0835], ["Si", 0.511, 0.4959, 0.0854], ["Ge", 0.7436, 0.751, 0.0841], ["Si", 0.1253, 0.3781, 0.0462], ["Ge", 0.3845, 0.123, 0.0397], ["Si", 0.1218, 0.8613, 0.0421], ["Ge", 0.3953, 0.6267, 0.0413], ["Si", 0.6226, 0.3611, 0.0438], ["Ge", 0.8958, 0.125, 0.0361], ["Si", 0.6308, 0.884, 0.0381], ["Ge", 0.8742, 0.6205, 0.0446], ["Si", 0.0008, 0.2865, 0.9977], ["Ge", 0.2698, 0.967, 0.0003], ["Si", 0.9743, 0.7573, 0.0014], ["Ge", 0.2923, 0.4604, 0.0084], ["Si", 0.4876, 0.2674, 0.9965], ["Ge", 0.7795, 0.987, 0.9894], ["Si", 0.5017, 0.7645, 0.9964], ["Ge", 0.7689, 0.4681, 0.0032], ["O", 0.9353, 0.9829, 0.6048], ["O", 0.9796, 0.4648, 0.7564], ["O", 0.9781, 0.0641, 0.7709], ["N", 0.5907, 0.2393, 0.5367], ["Ga", 0.2873, 0.4075, 0.4843], ["Ga", 0.8773, 0.0054, 0.8961], ["Ga", 0.2367, 0.0011, 0.6724], ["O", 0.2354, 0.8785, 0.7111], ["O", 0.5685, 0.2685, 0.6916], ["O", 0.6979, 0.5069, 0.9577], ["O", 0.3883, 0.8526, 0.9787], ["Ga", 0.3697, 0.389, 0.7979], ["O", 0.5023, 0.0588, 0.8339], ["Ga", 0.5821, 0.2741, 0.6334], ["O", 0.1141, 0.2435, 0.7362], ["O", 0.1266, 0.6357, 0.445], ["O", 0.096, 0.2708, 0.9597], ["O", 0.6244, 0.2402, 0.8823], ["Ta", 0.9426, 0.8238, 0.6009], ["O", 0.5012, 0.9844, 0.9159], ["O", 0.8384, 0.108, 0.8496], ["O", 0.0174, 0.6785, 0.9624], ["Ga", 0.4964, 0.1176, 0.695], ["O", 0.3282, 0.1267, 0.6924], ["Ta", 0.1854, 0.1084, 0.5045], ["O", 0.397, 0.7416, 0.6646], ["O", 0.2358, 0.1433, 0.8811], ["Ta", 0.8921, 0.3441, 0.6035], ["N", 0.0501, 0.2594, 0.8287], ["O", 0.0878, 0.0632, 0.6768], ["O", 0.5973, 0.8775, 0.611], ["O", 0.1279, 0.0233, 0.5582], ["O", 0.862, 0.1938, 0.5625], ["O", 0.5544, 0.726, 0.9501], ["O", 0.1377, 0.1037, 0.4413], ["Ga", 0.0852, 0.3948, 0.5333], ["O", 0.6368, 0.1323, 0.4427], ["O", 0.7654, 0.7479, 0.4849], ["N", 0.3294, 0.6159, 0.836], ["O", 0.8542, 0.0157, 0.6995], ["O", 0.6074, 0.2699, 0.7846], ["O", 0.2047, 0.9992, 0.9531], ["Ga", 0.1129, 0.1086, 0.8095], ["Ta", 0.5458, 0.4032, 0.7339], ["Ga", 0.2309, 0.6042, 0.7894], ["N", 0.513, 0.4923, 0.788], ["O", 0.0081, 0.0039, 0.4867], ["Ga", 0.6922, 0.7491, 0.6267], ["O", 0.0804, 0.6495, 0.8801], ["Ta", 0.9452, 0.6575, 0.7677], ["Ga", 0.8685, 0.9927, 0.8078], ["O", 0.8894, 0.8858, 0.4415], ["O", 0.3123, 0.9335, 0.6258], ["Ga", 0.8762, 0.8857, 0.5009], ["O", 0.8457, 0.7858, 0.6512], ["O", 0.3223, 0.6689, 0.9238], ["O", 0.118, 0.426, 0.4759], ["Ga", 0.482, 0.5453, 0.6383], ["Ga", 0.3615, 0.1419, 0.8396], ["Ga", 0.3365, 0.5877, 0.5553], ["O", 0.3383, 0.5958, 0.6119], ["Ga", 0.2748, 0.1919, 0.7422], ["Ta", 0.6032, 0.8734, 0.7586], ["O", 0.8942, 0.2706, 0.7081], ["N", 0.3847, 0.366, 0.9805], ["O", 0.4722, 0.0068, 0.4752], ["N", 0.5904, 0.5301, 0.8693], ["Ga", 0.7422, 0.1687, 0.5254], ["N", 0.757, 0.0263, 0.9355], ["O", 0.5213, 0.1142, 0.637], ["Ta", 0.2329, 0.5864, 0.8863], ["Ga", 0.5665, 0.4051, 0.55], ["O", 0.2143, 0.439, 0.7915], ["O", 0.0866, 0.9753, 0.8409], ["O", 0.2777, 0.2457, 0.4699], ["O", 0.4825, 0.5018, 0.6937], ["O", 0.8895, 0.6184, 0.712], ["Ga", 0.8361, 0.8532, 0.7039], ["O", 0.9908, 0.8126, 0.5403], ["O", 0.3514, 0.7435, 0.4668], ["O", 0.7134, 0.4436, 0.7232], ["O", 0.249, 0.9352, 0.5013], ["N", 0.5327, 0.0191, 0.7383], ["O", 0.8514, 0.6251, 0.812], ["O", 0.9508, 0.3416, 0.8965], ["Ta", 0.8731, 0.4461, 0.7072], ["Ga", 0.962, 0.7231, 0.9117], ["Ga", 0.0781, 0.3481, 0.7811], ["O", 0.3202, 0.1516, 0.5356], ["Ta", 0.9765, 0.123, 0.7144], ["O", 0.639, 0.7436, 0.8065], ["O", 0.51, 0.7638, 0.871], ["Ga", 0.4759, 0.1278, 0.5234], ["O", 0.9101, 0.5093, 0.463], ["Ta", 0.6109, 0.3562, 0.8428], ["O", 0.7961, 0.6902, 0.8976], ["O", 0.7736, 0.371, 0.8315], ["Ta", 0.1453, 0.9845, 0.8961], ["O", 0.0865, 0.2282, 0.5292], ["O", 0.4538, 0.7775, 0.7624], ["O", 0.4137, 0.4409, 0.4534], ["O", 0.2055, 0.4189, 0.8954], ["N", 0.9373, 0.439, 0.5546], ["Ga", 0.2781, 0.7591, 0.6187], ["O", 0.888, 0.3709, 0.9854], ["O", 0.1042, 0.7811, 0.6161], ["O", 0.0015, 0.8861, 0.911], ["O", 0.2844, 0.8823, 0.8854], ["O", 0.0211, 0.2433, 0.6162], ["Ga", 0.1538, 0.8624, 0.5417], ["O", 0.4774, 0.5411, 0.5317], ["Ga", 0.656, 0.6084, 0.9186], ["O", 0.5037, 0.3978, 0.6061], ["O", 0.2459, 0.4543, 0.5381], ["O", 0.6947, 0.4999, 0.5257], ["O", 0.0203, 0.1121, 0.9056], ["Ga", 0.6159, 0.1097, 0.9201], ["O", 0.8758, 0.8553, 0.9859], ["Ta", 0.1007, 0.2748, 0.9002], ["O", 0.7805, 0.7837, 0.5757], ["O", 0.2784, 0.7538, 0.5575], ["O", 0.5976, 0.6048, 0.4482], ["Ga", 0.7722, 0.7392, 0.843], ["O", 0.0957, 0.6902, 0.7881], ["O", 0.8998, 0.8183, 0.7549], ["Ga", 0.4662, 0.9812, 0.6094], ["O", 0.7507, 0.9902, 0.5228], ["O", 0.548, 0.7819, 0.5223], ["Ga", 0.0059, 0.1197, 0.5778], ["Ga", 0.8374, 0.4361, 0.5065], ["O", 0.4902, 0.9834, 0.553], ["O", 0.8532, 0.8791, 0.8482], ["O", 0.6297, 0.6058, 0.6296], ["Ga", 0.581, 0.1076, 0.7886], ["O", 0.3906, 0.3154, 0.7454], ["O", 0.9111, 0.4512, 0.6506], ["Ta", 0.5111, 0.629, 0.8293], ["Ta", 0.3448, 0.7562, 0.7181], ["Ga", 0.8896, 0.2673, 0.8487], ["O", 0.6745, 0.8124, 0.7122], ["O", 0.7963, 0.2795, 0.4818], ["Ga", 0.646, 0.887, 0.5533], ["N", 0.2699, 0.1189, 0.792], ["O", 0.2681, 0.619, 0.734], ["O", 0.7133, 0.9852, 0.786], ["O", 0.7335, 0.3076, 0.6178], ["Ta", 0.4264, 0.838, 0.9132], ["Ga", 0.6204, 0.6399, 0.5031], ["O", 0.4236, 0.3051, 0.8416], ["O", 0.5667, 0.1903, 0.9659], ["Ga", 0.407, 0.8621, 0.5012]]}, "structure_after_r2scan": {"lattice_angstrom": [[11.106, 0.0, 0.0], [0.0, 11.106, 0.0], [0.0, 0.0, 32.506]], "sites_fractional": [["Si", 0.0039, 0.9937, 0.4337], ["Ge", 0.228, 0.218, 0.4159], ["Si", 0.0297, 0.5084, 0.4381], ["Ge", 0.2391, 0.7226, 0.4252], ["Si", 0.5314, 0.0288, 0.4285], ["Ge", 0.7405, 0.241, 0.4275], ["Si", 0.497, 0.5098, 0.4243], ["Ge", 0.7756, 0.7589, 0.4273], ["Si", 0.1118, 0.3768, 0.3847], ["Ge", 0.3905, 0.1187, 0.3819], ["Si", 0.1217, 0.8728, 0.3883], ["Ge", 0.3758, 0.6214, 0.3793], ["Si", 0.6221, 0.3796, 0.3857], ["Ge", 0.8865, 0.122, 0.3883], ["Si", 0.6233, 0.8716, 0.3892], ["Ge", 0.8969, 0.6166, 0.3861], ["Si", 0.999, 0.2486, 0.3418], ["Ge", 0.2465, 0.9946, 0.3427], ["Si", 0.0039, 0.7518, 0.3421], ["Ge", 0.2426, 0.4942, 0.3404], ["Si", 0.5067, 0.2536, 0.3411], ["Ge", 0.7475, 0.0001, 0.3443], ["Si", 0.5036, 0.7534, 0.342], ["Ge", 0.7515, 0.5046, 0.3433], ["Si", 0.1223, 0.125, 0.299], ["Ge", 0.3778, 0.375, 0.299], ["Si", 0.1223, 0.625, 0.299], ["Ge", 0.3778, 0.875, 0.299], ["Si", 0.6223, 0.125, 0.299], ["Ge", 0.8778, 0.375, 0.299], ["Si", 0.6223, 0.625, 0.299], ["Ge", 0.8778, 0.875, 0.299], ["Si", 0.0027, 0.0, 0.2562], ["Ge", 0.2472, 0.25, 0.2562], ["Si", 0.0027, 0.5, 0.2562], ["Ge", 0.2472, 0.75, 0.2562], ["Si", 0.5027, 0.0, 0.2562], ["Ge", 0.7472, 0.25, 0.2562], ["Si", 0.5027, 0.5, 0.2562], ["Ge", 0.7472, 0.75, 0.2562], ["Si", 0.1223, 0.375, 0.2135], ["Ge", 0.3778, 0.125, 0.2135], ["Si", 0.1223, 0.875, 0.2135], ["Ge", 0.3778, 0.625, 0.2135], ["Si", 0.6223, 0.375, 0.2135], ["Ge", 0.8778, 0.125, 0.2135], ["Si", 0.6223, 0.875, 0.2135], ["Ge", 0.8778, 0.625, 0.2135], ["Si", 0.0027, 0.25, 0.1708], ["Ge", 0.2472, 0.0, 0.1708], ["Si", 0.0027, 0.75, 0.1708], ["Ge", 0.2472, 0.5, 0.1708], ["Si", 0.5027, 0.25, 0.1708], ["Ge", 0.7472, 0.0, 0.1708], ["Si", 0.5027, 0.75, 0.1708], ["Ge", 0.7472, 0.5, 0.1708], ["Si", 0.1223, 0.125, 0.1281], ["Ge", 0.3778, 0.375, 0.1281], ["Si", 0.1223, 0.625, 0.1281], ["Ge", 0.3778, 0.875, 0.1281], ["Si", 0.6223, 0.125, 0.1281], ["Ge", 0.8778, 0.375, 0.1281], ["Si", 0.6223, 0.625, 0.1281], ["Ge", 0.8778, 0.875, 0.1281], ["Si", 0.0044, 0.0006, 0.0833], ["Ge", 0.2478, 0.2445, 0.0852], ["Si", 0.999, 0.5061, 0.0872], ["Ge", 0.249, 0.7457, 0.0848], ["Si", 0.5014, 0.0018, 0.0839], ["Ge", 0.7523, 0.242, 0.0838], ["Si", 0.5071, 0.4989, 0.0856], ["Ge", 0.741, 0.7535, 0.0845], ["Si", 0.1193, 0.3801, 0.047], ["Ge", 0.3784, 0.1247, 0.0396], ["Si", 0.1162, 0.8616, 0.0419], ["Ge", 0.3891, 0.6293, 0.0413], ["Si", 0.6172, 0.3639, 0.0441], ["Ge", 0.8887, 0.1266, 0.036], ["Si", 0.6242, 0.8848, 0.0383], ["Ge", 0.8694, 0.6227, 0.0444], ["Si", 0.9905, 0.2913, 0.9998], ["Ge", 0.2597, 0.9714, 0.0014], ["Si", 0.9667, 0.7609, 0.0015], ["Ge", 0.2864, 0.4619, 0.0099], ["Si", 0.4803, 0.2705, 0.9978], ["Ge", 0.7694, 0.9883, 0.9908], ["Si", 0.4916, 0.7685, 0.9972], ["Ge", 0.7588, 0.4735, 0.0036], ["O", 0.9263, 0.98, 0.6047], ["O", 0.9577, 0.4646, 0.7552], ["O", 0.9571, 0.0674, 0.7713], ["N", 0.5802, 0.2356, 0.5369], ["Ga", 0.2712, 0.4069, 0.4816], ["Ga", 0.8632, 0.0104, 0.8969], ["Ga", 0.219, 0.001, 0.6706], ["O", 0.2177, 0.8843, 0.7116], ["O", 0.5474, 0.2692, 0.6902], ["O", 0.6905, 0.5116, 0.9571], ["O", 0.3792, 0.8571, 0.9791], ["Ga", 0.3497, 0.3925, 0.7966], ["O", 0.4797, 0.0636, 0.8331], ["Ga", 0.5679, 0.2689, 0.6315], ["O", 0.0934, 0.2455, 0.7354], ["O", 0.1234, 0.6236, 0.4458], ["O", 0.0819, 0.2757, 0.9603], ["O", 0.6047, 0.2428, 0.8823], ["Ta", 0.9302, 0.8209, 0.6003], ["O", 0.4889, 0.9863, 0.9153], ["O", 0.8222, 0.1131, 0.8506], ["O", 0.0056, 0.6827, 0.9616], ["Ga", 0.4769, 0.118, 0.6936], ["O", 0.3089, 0.1274, 0.6913], ["Ta", 0.1778, 0.1062, 0.5036], ["O", 0.3707, 0.7394, 0.664], ["O", 0.2186, 0.1505, 0.8819], ["Ta", 0.8797, 0.3371, 0.6026], ["N", 0.0304, 0.2635, 0.8283], ["O", 0.0701, 0.0617, 0.6776], ["O", 0.5813, 0.8725, 0.6101], ["O", 0.1187, 0.0181, 0.5576], ["O", 0.8489, 0.1869, 0.5629], ["O", 0.5407, 0.728, 0.9505], ["O", 0.1328, 0.1, 0.441], ["Ga", 0.0725, 0.3906, 0.5307], ["O", 0.6339, 0.125, 0.4434], ["O", 0.7583, 0.7445, 0.484], ["N", 0.3117, 0.6206, 0.8358], ["O", 0.8363, 0.0157, 0.6996], ["O", 0.5848, 0.2741, 0.7832], ["O", 0.193, 0.0027, 0.9537], ["Ga", 0.0926, 0.1123, 0.8095], ["Ta", 0.5264, 0.4048, 0.7326], ["Ga", 0.2088, 0.6091, 0.7902], ["N", 0.4932, 0.4974, 0.7868], ["O", 0.0029, 0.0002, 0.486], ["Ga", 0.6779, 0.7453, 0.625], ["O", 0.064, 0.656, 0.8796], ["Ta", 0.9216, 0.6552, 0.7671], ["Ga", 0.8442, 0.0008, 0.8081], ["O", 0.8808, 0.8869, 0.4412], ["O", 0.2971, 0.9322, 0.6249], ["Ga", 0.8653, 0.8821, 0.4998], ["O", 0.8292, 0.7858, 0.6503], ["O", 0.3048, 0.6724, 0.9243], ["O", 0.1027, 0.4151, 0.4739], ["Ga", 0.4667, 0.5397, 0.6363], ["Ga", 0.3411, 0.1494, 0.8396], ["Ga", 0.3229, 0.5866, 0.5531], ["O", 0.3259, 0.5921, 0.6098], ["Ga", 0.2549, 0.1951, 0.7406], ["Ta", 0.5845, 0.8762, 0.7575], ["O", 0.8728, 0.2699, 0.7074], ["N", 0.3764, 0.3675, 0.9815], ["O", 0.4645, 0.0035, 0.4737], ["N", 0.5728, 0.5315, 0.8689], ["Ga", 0.7316, 0.1644, 0.5244], ["N", 0.7442, 0.0282, 0.9364], ["O", 0.5049, 0.1101, 0.6361], ["Ta", 0.2155, 0.5919, 0.8865], ["Ga", 0.5548, 0.4026, 0.5484], ["O", 0.1941, 0.4431, 0.7914], ["O", 0.0766, 0.9798, 0.8415], ["O", 0.27, 0.2413, 0.4705], ["O", 0.4621, 0.5031, 0.6925], ["O", 0.8679, 0.6174, 0.7109], ["Ga", 0.8183, 0.8528, 0.7024], ["O", 0.9788, 0.8106, 0.5399], ["O", 0.3386, 0.7344, 0.4685], ["O", 0.6928, 0.4433, 0.7208], ["O", 0.2418, 0.933, 0.5002], ["N", 0.5106, 0.0218, 0.7379], ["O", 0.8246, 0.6266, 0.811], ["O", 0.9333, 0.3458, 0.8967], ["Ta", 0.8536, 0.4462, 0.7049], ["Ga", 0.9458, 0.7284, 0.9118], ["Ga", 0.0588, 0.3507, 0.7803], ["O", 0.3113, 0.1453, 0.536], ["Ta", 0.9574, 0.1241, 0.7141], ["O", 0.619, 0.7506, 0.8064], ["O", 0.4934, 0.7624, 0.8719], ["Ga", 0.4659, 0.1252, 0.5217], ["O", 0.8992, 0.5025, 0.462], ["Ta", 0.5907, 0.3587, 0.8428], ["O", 0.7796, 0.696, 0.897], ["O", 0.7531, 0.3708, 0.8306], ["Ta", 0.1315, 0.9898, 0.897], ["O", 0.0761, 0.222, 0.53], ["O", 0.437, 0.7791, 0.7597], ["O", 0.4039, 0.4362, 0.4534], ["O", 0.1869, 0.4249, 0.8959], ["N", 0.9254, 0.4297, 0.5537], ["Ga", 0.2591, 0.7537, 0.6177], ["O", 0.8782, 0.3751, 0.987], ["O", 0.0878, 0.7747, 0.6181], ["O", 0.9871, 0.8915, 0.9109], ["O", 0.27, 0.8865, 0.8864], ["O", 0.0075, 0.2373, 0.6165], ["Ga", 0.1415, 0.8603, 0.5386], ["O", 0.4678, 0.5412, 0.5318], ["Ga", 0.6408, 0.6112, 0.9185], ["O", 0.4912, 0.3939, 0.6047], ["O", 0.2327, 0.4543, 0.5357], ["O", 0.6847, 0.4959, 0.5252], ["O", 0.0054, 0.1171, 0.9061], ["Ga", 0.6036, 0.1122, 0.921], ["O", 0.8677, 0.8586, 0.9862], ["Ta", 0.0837, 0.2805, 0.9015], ["O", 0.7669, 0.7799, 0.575], ["O", 0.2586, 0.7494, 0.5575], ["O", 0.5887, 0.599, 0.4483], ["Ga", 0.7544, 0.7452, 0.8426], ["O", 0.0694, 0.6883, 0.7894], ["O", 0.8782, 0.8162, 0.7535], ["Ga", 0.4512, 0.9772, 0.6077], ["O", 0.7415, 0.9869, 0.5225], ["O", 0.5385, 0.7796, 0.5207], ["Ga", 0.9965, 0.116, 0.5766], ["Ga", 0.8265, 0.4316, 0.5052], ["O", 0.4825, 0.9819, 0.552], ["O", 0.8367, 0.8842, 0.8473], ["O", 0.6144, 0.6026, 0.6296], ["Ga", 0.5572, 0.112, 0.7876], ["O", 0.3691, 0.3203, 0.744], ["O", 0.8996, 0.4482, 0.6492], ["Ta", 0.4937, 0.6322, 0.8289], ["Ta", 0.3217, 0.7574, 0.7174], ["Ga", 0.8724, 0.2733, 0.8489], ["O", 0.6553, 0.817, 0.7112], ["O", 0.7882, 0.2733, 0.4815], ["Ga", 0.6343, 0.8845, 0.5523], ["N", 0.249, 0.1318, 0.792], ["O", 0.2405, 0.624, 0.7344], ["O", 0.6914, 0.9922, 0.7857], ["O", 0.72, 0.3053, 0.6174], ["Ta", 0.412, 0.8412, 0.9141], ["Ga", 0.6106, 0.6363, 0.5024], ["O", 0.4049, 0.3117, 0.841], ["O", 0.5582, 0.1945, 0.9662], ["Ga", 0.3997, 0.8592, 0.498]]}, "definitions": "The barrier for holes is the channel's valence edge less the insulator's, and that for electrons is the insulator's conduction edge less the channel's. By our own rule, the glass's valence edge passes over one filled level for every 20 anions, which in oxides usually puts it 0.2 to 0.7 eV under the highest, and with nitrogen can put it further. Its conduction edge passes over up to as many empty levels that are spread over fewer than ten atoms.", "run_times": ["r²SCAN and HSE06 on the channel's crystal in our DFT code (8 atoms): 40 s on 16 vCPUs (AMD EPYC).", "melt, quench and vibrations of the glass with PET-MAD, 6 runs (117 atoms): 1,691 to 1,988 s each on 4 vCPUs (AMD EPYC, Intel Xeon).", "r²SCAN relaxation of the glass in our DFT code, 6 runs (117 atoms): 135 to 713 s each on 16 vCPUs (AMD EPYC, Intel Xeon).", "levels of the glass in our DFT code, once with HSE06 and twice with dielectric-dependent PBE0, 6 runs (117 atoms): 462 to 620 s each on 16 vCPUs (AMD EPYC, Intel Xeon).", "melt and quench of the insulator on the channel with PET-MAD, 10 runs (239 atoms): 465 to 1,227 s each on 16 vCPUs (AMD EPYC, Intel Xeon).", "r²SCAN relaxation of the stack in our DFT code, 10 runs (239 atoms): 281 to 598 s each on 16 vCPUs (AMD EPYC, Intel Xeon)."]}